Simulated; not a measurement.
{"formula": "CeGdCu2O2S2", "space_group": "P4mm", "property": "refractive index and optical absorption", "method": {"name": "r²SCAN by independent particles, moved to HSE06's gap, without excitons, local fields, phonons or spin–orbit coupling", "program": "dft", "known_error": "We have no test on magnets, and in our tests on 54 other crystals with direct gaps over 1.2 eV, it missed the refractive index measured below the gap by 3% on average."}, "notes": ["Spin–orbit coupling, which is left out, splits a partly filled f shell, and may change the gap and this spectrum markedly.", "The onsets share the error of HSE06's gap. We have no test on such magnets, and in our tests on 44 magnetic insulators of 3d metals HSE06 missed the measured gap by 0.7 eV on average.", "The remaining notes are on the crystal's structure and ground state.", "r²SCAN leaves the 4f electron of trivalent Ce at the Fermi level, which can make an insulator a metal. A partly filled 4f shell has several states in r²SCAN, and a calculation can end in one that is up to 0.1 eV per atom above the lowest. r²SCAN binds monovalent Cu in oxides too weakly against divalent Cu and the metal, by about 0.1 eV for each Cu atom in our test against measurement. So it makes Cu₂O unstable against CuO and Cu, though the real one is stable.", "Beside the open 4f shell of trivalent Ce, Eu or Yb, the gap in r²SCAN usually opens at the 4f levels, and was 4 to 8 times too narrow in our tests on five oxides.", "r²SCAN can choose the wrong magnetic order, or give one to a crystal that really has none."], "caution": "Some of these results are doubtful; see the notes after them.", "structure": {"cell": {"a": 3.891, "c": 8.428}, "sites": [["Ce", "1a", 0, 0, 0], ["Gd", "1b", 0.5, 0.5, 0.2888], ["Cu", "2c", 0.5, 0, 0.6422], ["O", "2c", 0.5, 0, 0.1516], ["S", "1a", 0, 0, 0.4775], ["S", "1b", 0.5, 0.5, 0.8097]], "relaxed_in": "r²SCAN", "starting_structure": "a calculated one from the Open Quantum Materials Database"}, "values": {"refractive_index_at_long_wavelengths": 2.36, "electronic_permittivity": 5.55, "refractive_index_at_589_nm": 2.44, "refractive_index_at_589_nm_by_polarisation": {"across c": 2.48, "along c": 2.37}, "birefringence_at_long_wavelengths": 0.094, "birefringence_at_589_nm": 0.12, "abbe_number": null, "onset_of_direct_absorption_at_1_per_μm_eV": 2.7, "onset_above_band_gap_eV": 0.19, "onset_of_direct_absorption_at_10_per_μm_eV": 4.51, "direct_absorption_at_589_nm_per_μm": 0, "efficiency_of_an_ideal_solar_cell_0.5_μm_thick_by_direct_absorption_percent": 7.1}, "ground_state": {"method": "r²SCAN", "program": "dft", "energy_above_hull_meV_per_atom": 36, "magnetic_order": "ferrimagnetic", "kind_of_order_is_decided_in_this_method": false}, "notes_on_the_results": {"notes": ["Every transition is moved up by 2.42 eV, which makes the least direct gap 2.70 eV, as in HSE06. The band gap in HSE06 is 2.51 eV, and without a phonon or the flip of a spin nothing is absorbed between the two.", "The transition across r²SCAN's least direct gap, at Z, is weak: its Kane energy 2|p|²/m is 0.02 eV, as a mean over polarisations (0.02 across c and 0.00 along c). The first transition at that point whose mean Kane energy is 1 eV or more lies 1.82 eV higher.", "Some polarisation reaches 1 per μm at 2.70 eV, and at 3.19 eV all of them do, a spread of 0.49 eV. By axis, it is first reached at 2.70 eV across c and 3.19 eV along c.", "Up to 10 eV, the mean ε₂, smoothed by 0.1 eV, has peaks of 0.70 at 3.4 eV, 6.2 at 6.0 eV and 8.3 at 9.3 eV.", "The mean index rises by 0.0883 from 656 to 486 nm, for an Abbe number of 16.4, which doesn't count, since the crystal absorbs at or near those wavelengths.", "Sunlight (AM1.5G) offers 6.0 mA/cm² above the band gap of 2.51 eV, of which a film 500 nm thick on a mirror, with no reflection at its front, absorbs 3.5 by direct transitions. With only the radiative loss of a perfect absorber with that gap, a film's efficiency would be 7.1%. That is as uncertain as the absorption near the edge.", "The shift exceeds the gap that it corrects, so the strength of the absorption near the edge is uncertain. Where that absorption is strong, the index is uncertain too, even at long wavelengths. In a magnet one shift for all transitions is crude, and those within an ion's own shell, which colour many such crystals, are missing. Its magnetic order, with its orbitals, has less symmetry than the given structure, and so adds to any difference between polarisations. Domains, or warmth, would average that part out. r²SCAN misplaces the f levels of Ce and Gd, so the transitions from or to them are unreliable.", "The order of its spins splits polarisations that the given structure makes alike, so the spread of the onsets is unsure, and the birefringence may owe something to that order.", "The remaining notes are on the crystal's structure and ground state.", "The magnetic order is undecided, since the lowest states are too close to rank with confidence.", "The gap depends on the order: in r²SCAN and on the same k-points, another state, with opposed spins and no net moment, has a gap that is 0.17 eV wider.", "A distortion to a lower symmetry shifts atoms by up to 0.02 Å, which is averaged out in the structure that is given."]}, "run_times": {"this_property": ["HSE06 single point with band energies, with its SCF unconverged, 2 runs (8 atoms, 60 k-points, bands at 8 k-points, spin-polarised): 41 to 93 s each on 16 vCPUs (Intel Xeon).", "PBEsol+U single point, 3 runs (8 atoms, 18 k-points, spin-polarised): 26 to 78 s each on 4 vCPUs (Intel Xeon), summing to 2.5 min.", "PBEsol+U search for the lowest filling of the orbitals (8 atoms, 18 k-points, spin-polarised, light settings): 98 s on 4 vCPUs (Intel Xeon).", "HSE06 single point with band energies (8 atoms, 60 k-points, bands at 8 k-points, spin-polarised): 4.1 min on 16 vCPUs (Intel Xeon).", "r²SCAN single point with independent-particle optics, 2 runs (8 atoms, 294 k-points, spin-polarised): 3.5 min (1 k-point for the optics, 35 empty bands) and 11 min (51 empty bands, k·p interpolation between the k-points) on 16 vCPUs (Intel Xeon).", "Together these used 5.9 vCPU-hours."]}}